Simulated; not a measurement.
{"case": "Ru in place of Ni at the interface of NiSi(010) on Si(001)", "method": "The results below are calculated by density functional theory, and not measured. Each follows the name of its functional. The learned potential PET-MAD relaxed 168 starting structures. From its lowest, r²SCAN in our DFT code (PAW, 500 eV, Gaussian smearing of 0.1 eV) relaxed 11 to 0.02 eV/Å on a shifted 3×3 k-mesh, and gave the listed sites' values on 6×6. The slab has a dipole correction. Its two ends are held, at the distance that PET-MAD's relaxation or else the clean cell gave, unless r²SCAN's stress across it was over 0.3 GPa and so reset that. HSE06, also in our DFT code, ran on the whole cell at r²SCAN's structures. Its value is its difference from r²SCAN on 4×4, added to r²SCAN's. Taking that on 3×3 instead moves the energies and shifts that are given by up to 0.01 eV. For 2 of HSE06's sites our DFT code warned that a state with a gap or unpaired electrons might lie lower, which wasn't pursued. Band edges are the bulk crystal's in the same functional, placed in the cell by the potential at its atoms. For the lower density, only each region's lowest site, and any undistorted rival of a distorted one, were relaxed again by r²SCAN in a wider cell, with spin where they had it and values on 3×3. The meshes leave a change of under about 0.03 eV between the densities unresolved. A site has spin only where a moment is given. Nothing has spin–orbit coupling.", "check_against_measurements": "This method failed its check against measurements: r²SCAN missed 14 segregation and partition energies at silicides and germanides by 0.46 eV (root mean square), against 0.28 eV for guessing zero, though nearly all of those rest on one study each and about half weren't at equilibrium. Its shifts at the lowest site missed 22 measured changes in the effective barrier, mostly at unknown densities of dopant, by 0.26 eV, against 0.29 eV for guessing no change, and had the right sign for only 11 of the 15 that were 0.1 eV or more. No measurement tested the segregation energy from the semiconductor's interior, which site is lowest, the barriers themselves, or any value in HSE06 or at the lower density.", "numerical_checks": "In 24 cases at contacts, r²SCAN single points in VASP came within 0.08 eV of our DFT code's for one segregation energy each and any shift, and a finer k-mesh moved those by up to 0.04 eV. A longer search found no lower site for that energy but for a form of Se in Si that only a dense sheet can take. A slab thinner by a fifth moved four dopants' energies at one contact by up to 0.07 eV from the semiconductor's interior and 0.13 eV from the metal's.", "limits": "This is one ordered interface at 0 K, with one dopant atom in each cell. It has no steps, dislocations, vacancies, clusters or second phases, which can dominate a real sample, and nothing tests whether so much of the dopant would dissolve.", "interface": "Calculated figures here are r²SCAN's, unless another method is named. NiSi (MnP type, space group Pnma, with a = 5.11, b = 3.35 and c = 5.57 Å before straining) is laid with its (010) face on Si(001), and its [0 0 1] direction along the semiconductor's [1 0 0]. The semiconductor has r²SCAN's own lattice, and the contact is strained to fit it, by −2.2% along that direction and +6.6% across it. This orientation was picked because it fits a small cell, and needn't be the one in which a real film grows. The Si ends in a plane of 4 Si. The next plane has 2 Si, and the one over it 4 Ni and 4 Si. At the interface, 2 Si lie off the contact's own sites, and are counted with it. The bonds from the semiconductor to the contact, up to 1.2 times the sum of the covalent radii, are 6 Si–Ni of 2.38 to 2.42 Å and 4 Si–Si of 2.37 to 2.39 Å. The slab has 29 Å of the semiconductor under 16 Å of the contact. The contact's far face is held on the strained crystal's sites, and is bare. Hydrogen closes every bond of the semiconductor's far face. The learned potential PET-MAD searched over where each crystal ends and how the two lie, with single atoms of Ni and Si added or removed, and r²SCAN relaxed 10 of its lowest structures. The lowest of those was taken. Short anneals with that potential then found no lower arrangement of the same atoms. The search may have missed a lower structure, and kept only abrupt ones, so any mixing or further reaction of the two crystals is left out. The structure wasn't compared with a measured one.", "definitions": "The segregation energy is that of the cell with Ru on the lowest site found at the interface, less that with it on the lowest found in one side's interior, both in place of Ni. It is negative where the dopant prefers the interface, which reaches from about 3.8 Å under the boundary to 4.1 Å over it. The boundary is the height at which Si, below, meets NiSi. The energies in sites count from that lowest site at the interface. Every cell is neutral and has one dopant, so in an interior too the dopants form a sheet. Its carriers can pass to the other side, 1 to 2 nm away, so that reference isn't a bulk crystal's at a set Fermi level. The shift is the doped cell's barrier for electrons less the clean cell's, from the electrostatic potential at the deep atoms of each side, so that it includes any band bending in the first 1 to 2 nm. The barrier for holes changes by as much the other way. A barrier lies between the Fermi level and a band edge of bulk Si, and is negative where the Fermi level is in that band. Ru was also tried in place of Si or as an interstitial, with DFT only where the potential put that near the lowest. Sites that replace different atoms are compared at the chemical potentials that the crystals Si and NiSi set.", "dopant_density_in_1e14_per_cm2": 1.69, "segregation_energy_eV": {"from the interior of NiSi": {"r2SCAN": -0.35, "HSE06": -0.34}}, "electron_barrier_shift_eV": {"r2SCAN": 0.08, "HSE06": 0.12}, "lowest_site_at_the_interface": {"relaxed_in": "r2SCAN", "place": "the second atomic layer of NiSi", "sort": "in place of Ni", "height_over_the_boundary_A": 1.3, "neighbours": "6 Si at 2.28 to 2.54 Å and 3 Ni at 2.80 to 2.92 Å", "replaces_atom": 87}, "barriers_eV": {"r2SCAN": {"clean": {"for electrons": 0.51, "for holes": 0.27}, "doped": {"for electrons": 0.59, "for holes": 0.19}}, "HSE06": {"clean": {"for electrons": 0.69, "for holes": 0.46}, "doped": {"for electrons": 0.81, "for holes": 0.34}}}, "at_a_lower_density_in_r2SCAN": {"dopant_density_in_1e14_per_cm2": 0.84, "segregation_energy_eV": {"from the interior of NiSi": -0.33}, "electron_barrier_shift_eV": 0.06, "neighbours_at_the_interface": "6 Si at 2.28 to 2.52 Å and 3 Ni at 2.79 to 2.90 Å"}, "over_all_sorts_of_site_in_r2SCAN": {"lowest_sort": {"at the interface": "in place of Ni", "inside Si": "in place of Si", "inside NiSi": "in place of Ni"}, "segregation_energy_eV": {"from the interior of Si": -2.45, "from the interior of NiSi": -0.35}, "electron_barrier_shift_eV": 0.08}, "sites": [{"relaxed_in": "r2SCAN", "place": "the interior of Si", "sort": "in place of Si", "height_over_the_boundary_A": -15.3, "neighbours": "4 Si at 2.32 Å", "replaces_atom": 43, "counts_as_the_interface": false, "energy_eV": {"r2SCAN": 2.45}}, {"relaxed_in": "r2SCAN", "place": "the second atomic layer of NiSi", "sort": "in place of Ni", "height_over_the_boundary_A": 1.3, "neighbours": "6 Si at 2.28 to 2.54 Å and 3 Ni at 2.80 to 2.92 Å", "replaces_atom": 87, "counts_as_the_interface": true, "energy_eV": {"r2SCAN": 0.0, "HSE06": 0.0}, "electron_barrier_shift_eV": {"r2SCAN": 0.08, "HSE06": 0.12}}, {"relaxed_in": "r2SCAN", "place": "the second atomic layer of NiSi", "sort": "in place of Ni", "height_over_the_boundary_A": 1.7, "neighbours": "6 Si at 2.32 to 2.45 Å and 3 Ni at 2.67 to 2.93 Å", "replaces_atom": 90, "counts_as_the_interface": true, "energy_eV": {"r2SCAN": 0.78}, "electron_barrier_shift_eV": {"r2SCAN": 0.08}}, {"relaxed_in": "r2SCAN", "place": "the third atomic layer of NiSi", "sort": "in place of Ni", "height_over_the_boundary_A": 3.3, "neighbours": "7 Si at 2.36 to 2.79 Å and 4 Ni at 2.65 to 2.84 Å", "replaces_atom": 88, "counts_as_the_interface": true, "energy_eV": {"r2SCAN": 0.44}, "electron_barrier_shift_eV": {"r2SCAN": 0.04}}, {"relaxed_in": "r2SCAN", "place": "the third atomic layer of NiSi", "sort": "in place of Ni", "height_over_the_boundary_A": 3.3, "neighbours": "6 Si at 2.31 to 2.45 Å and 4 Ni at 2.66 to 2.85 Å", "replaces_atom": 89, "counts_as_the_interface": true, "energy_eV": {"r2SCAN": 0.18}, "electron_barrier_shift_eV": {"r2SCAN": 0.02}}, {"relaxed_in": "r2SCAN", "place": "the interior of NiSi", "sort": "in place of Ni", "height_over_the_boundary_A": 9.7, "neighbours": "6 Si at 2.33 to 2.45 Å and 4 Ni at 2.68 to 2.85 Å", "replaces_atom": 133, "counts_as_the_interface": false, "energy_eV": {"r2SCAN": 0.35, "HSE06": 0.34}}], "change_in_an_electrons_potential_energy": {"about": "In r²SCAN, with the dopant on that lowest site: the median over the other atoms in slices of 4 Å, against the deep atoms of Si.", "height_over_the_boundary_A": [-29, -26, -22, -18, -14, -10, -6, -2, 2, 6, 10, 14, 16], "eV": [0.0, 0.0, 0.0, 0.0, 0.0, 0.0, 0.0, 0.03, -0.04, -0.07, -0.08, -0.09, -0.09]}, "structures": {"about": "Cartesian positions in Å, both relaxed in r²SCAN. The doped one has the lowest site at the interface, and began from PET-MAD's relaxed structure. Atoms count from 1.", "cell": [[7.6993, 0.0, 0.0], [0.0, 7.6993, 0.0], [0.0, 0.0, 59.3897]], "boundary_z": 36.74, "held_atoms": [1, 2, 9, 10, 17, 18, 25, 26, 33, 34, 35, 36, 37, 38, 39, 40, 147, 148, 149, 150, 151, 152, 153, 154, 171, 172, 173, 174, 175, 176, 177, 178], "clean": ["Si 3.556 3.858 7.799", "Si 3.904 5.784 9.083", "Si 5.825 1.932 10.444", "Si 5.786 3.856 11.804", "Si 0.011 0.006 13.166", "Si 0.012 1.930 14.528", "Si 1.937 5.778 15.891", "Si 1.935 0.003 17.253", "Si 3.557 0.009 7.796", "Si 3.905 1.933 9.083", "Si 5.825 5.782 10.444", "Si 5.786 0.007 11.805", "Si 0.011 3.855 13.166", "Si 0.012 5.779 14.528", "Si 1.937 1.929 15.890", "Si 1.935 3.853 17.253", "Si 7.407 3.858 7.796", "Si 0.055 5.782 9.083", "Si 1.975 1.932 10.444", "Si 1.937 3.856 11.805", "Si 3.861 0.006 13.166", "Si 3.862 1.930 14.528", "Si 5.786 5.778 15.890", "Si 5.784 0.003 17.253", "Si 7.406 0.008 7.799", "Si 0.055 1.934 9.083", "Si 1.975 5.782 10.444", "Si 1.936 0.007 11.805", "Si 3.861 3.855 13.166", "Si 3.862 5.780 14.528", "Si 5.786 1.929 15.891", "Si 5.784 3.853 17.253", "H 2.082 3.857 7.602", "H 4.118 3.859 6.424", "H 2.084 0.009 7.591", "H 4.127 0.008 6.425", "H 0.279 3.859 6.425", "H 5.935 3.858 7.588", "H 5.932 0.008 7.600", "H 0.270 0.008 6.425", "Si 3.859 3.852 18.615", "Si 3.857 5.776 19.977", "Si 5.782 1.925 21.340", "Si 5.781 3.850 22.701", "Si 0.006 -0.002 24.063", "Si 0.001 1.922 25.426", "Si 1.928 5.769 26.794", "Si 1.928 0.003 28.147", "Si 3.855 3.844 29.509", "Si 3.859 0.002 18.615", "Si 3.858 1.926 19.977", "Si 5.782 5.775 21.338", "Si 5.780 -0.001 22.702", "Si 0.005 3.848 24.064", "Si 0.007 5.772 25.425", "Si 1.929 1.922 26.781", "Si 1.926 3.838 28.152", "Si 3.848 -0.007 29.513", "Si 0.009 3.852 18.615", "Si 0.008 5.776 19.977", "Si 1.932 1.925 21.338", "Si 1.931 3.848 22.702", "Si 3.855 -0.002 24.064", "Si 3.857 1.923 25.425", "Si 5.779 5.772 26.781", "Si 5.776 7.688 28.152", "Si -0.002 3.842 29.513", "Si 0.010 0.002 18.615", "Si 0.008 1.926 19.977", "Si 1.932 5.774 21.340", "Si 1.931 0.001 22.701", "Si 3.856 3.848 24.063", "Si 3.851 5.772 25.426", "Si 5.778 1.919 26.794", "Si 5.778 3.852 28.147", "Si 0.005 -0.005 29.509", "Si 3.829 5.765 30.875", "Si 5.771 1.904 32.279", "Si 5.777 3.892 33.576", "Si 0.016 0.007 34.948", "Si 7.343 1.905 36.366", "Si 3.870 1.921 30.871", "Si 5.776 5.771 32.189", "Si 5.762 7.633 33.616", "Si 7.671 3.826 34.983", "Si 0.278 5.784 36.328", "Ni 5.711 1.511 38.063", "Ni 5.641 5.404 40.013", "Ni 7.067 2.993 39.952", "Ni 7.149 6.713 38.418", "Si 4.907 7.123 38.496", "Si 7.265 0.743 39.878", "Si 0.269 5.192 39.936", "Si 5.413 3.681 38.493", "Ni 5.702 1.501 41.604", "Ni 5.645 5.414 43.167", "Ni 7.077 2.988 43.218", "Ni 7.123 6.811 41.546", "Si 4.842 7.041 41.595", "Si 7.313 0.703 43.198", "Si 0.212 5.178 43.202", "Si 5.453 3.766 41.587", "Si 5.757 5.413 37.058", "Si 7.679 1.916 30.875", "Si 1.922 5.754 32.279", "Si 1.927 0.042 33.577", "Si 3.866 3.857 34.947", "Si 3.494 5.755 36.365", "Si 0.021 5.770 30.871", "Si 1.927 1.921 32.189", "Si 1.912 3.784 33.616", "Si 3.821 7.676 34.983", "Si 4.127 1.934 36.328", "Ni 1.861 5.361 38.063", "Ni 1.791 1.555 40.013", "Ni 3.217 6.843 39.952", "Ni 3.299 2.863 38.418", "Si 1.058 3.274 38.496", "Si 3.416 4.592 39.878", "Si 4.119 1.342 39.936", "Si 1.563 7.531 38.493", "Ni 1.852 5.351 41.604", "Ni 1.795 1.564 43.167", "Ni 3.227 6.838 43.218", "Ni 3.274 2.961 41.546", "Si 0.992 3.191 41.595", "Si 3.464 4.552 43.198", "Si 4.061 1.329 43.202", "Si 1.604 7.615 41.587", "Si 1.907 1.563 37.058", "Ni 1.836 5.368 44.813", "Ni 1.794 1.559 46.457", "Ni 3.224 6.838 46.417", "Ni 3.272 2.939 44.824", "Si 1.011 3.174 44.820", "Si 3.465 4.565 46.432", "Si 4.068 1.321 46.430", "Si 1.603 7.654 44.816", "Ni 1.843 5.353 48.039", "Ni 1.795 1.554 49.633", "Ni 3.222 6.834 49.646", "Ni 3.274 2.944 48.051", "Si 0.991 3.185 48.040", "Si 3.461 4.565 49.681", "Si 4.069 1.315 49.676", "Si 1.602 7.620 48.042", "Ni 1.846 5.352 51.273", "Ni 1.801 1.547 52.890", "Ni 3.231 6.826 52.890", "Ni 3.276 2.932 51.273", "Si 1.002 3.167 51.273", "Si 3.466 4.553 52.890", "Si 4.075 1.312 52.890", "Si 1.611 7.626 51.273", "Ni 5.685 1.518 44.813", "Ni 5.644 5.409 46.457", "Ni 7.074 2.988 46.417", "Ni 7.122 6.789 44.824", "Si 4.860 7.024 44.820", "Si 7.315 0.715 46.432", "Si 0.219 5.170 46.430", "Si 5.453 3.804 44.816", "Ni 5.693 1.503 48.039", "Ni 5.645 5.404 49.633", "Ni 7.072 2.984 49.646", "Ni 7.124 6.794 48.051", "Si 4.840 7.035 48.040", "Si 7.311 0.716 49.681", "Si 0.220 5.164 49.676", "Si 5.452 3.770 48.042", "Ni 5.695 1.502 51.273", "Ni 5.651 5.397 52.890", "Ni 7.080 2.977 52.890", "Ni 7.125 6.782 51.273", "Si 4.851 7.017 51.273", "Si 7.315 0.703 52.890", "Si 0.225 5.162 52.890", "Si 5.460 3.776 51.273"], "doped": ["Si 3.556 3.858 7.725", "Si 3.904 5.784 9.009", "Si 5.825 1.928 10.370", "Si 5.785 3.852 11.731", "Si 0.010 -0.001 13.093", "Si 0.011 1.922 14.456", "Si 1.935 5.768 15.818", "Si 1.934 -0.008 17.181", "Si 3.557 0.009 7.722", "Si 3.905 1.933 9.009", "Si 5.824 5.778 10.370", "Si 5.786 0.002 11.731", "Si 0.010 3.848 13.093", "Si 0.011 5.772 14.456", "Si 1.935 1.918 15.818", "Si 1.934 3.842 17.181", "Si 7.407 3.858 7.722", "Si 0.055 5.782 9.009", "Si 1.975 1.928 10.369", "Si 1.936 3.852 11.731", "Si 3.860 -0.001 13.093", "Si 3.861 1.922 14.455", "Si 5.785 5.768 15.818", "Si 5.783 -0.008 17.181", "Si 7.406 0.008 7.724", "Si 0.055 1.934 9.008", "Si 1.975 5.778 10.370", "Si 1.935 0.003 11.731", "Si 3.860 3.848 13.093", "Si 3.861 5.772 14.455", "Si 5.785 1.918 15.818", "Si 5.783 3.842 17.181", "H 2.082 3.857 7.527", "H 4.118 3.859 6.350", "H 2.084 0.009 7.516", "H 4.127 0.008 6.350", "H 0.279 3.859 6.351", "H 5.935 3.858 7.514", "H 5.932 0.008 7.525", "H 0.270 0.008 6.350", "Si 3.858 3.838 18.544", "Si 3.856 5.762 19.906", "Si 5.780 1.908 21.271", "Si 5.779 3.833 22.632", "Si 0.005 -0.022 23.995", "Si 0.000 1.901 25.357", "Si 1.926 5.747 26.729", "Si 1.926 -0.020 28.083", "Si 3.855 3.818 29.444", "Si 3.858 -0.011 18.544", "Si 3.857 1.912 19.907", "Si 5.780 5.758 21.268", "Si 5.779 -0.019 22.633", "Si 0.004 3.828 23.996", "Si 0.005 5.752 25.359", "Si 1.927 1.899 26.715", "Si 1.924 3.814 28.087", "Si 3.848 -0.029 29.450", "Si 0.008 3.838 18.543", "Si 0.007 5.761 19.906", "Si 1.930 1.908 21.268", "Si 1.929 3.831 22.632", "Si 3.852 -0.023 23.994", "Si 3.853 1.901 25.355", "Si 5.775 5.749 26.714", "Si 5.773 7.666 28.084", "Si -0.009 3.812 29.443", "Si 0.008 -0.011 18.544", "Si 0.006 1.912 19.907", "Si 1.930 5.757 21.269", "Si 1.929 -0.018 22.631", "Si 3.853 3.828 23.994", "Si 3.848 5.751 25.358", "Si 5.775 1.895 26.722", "Si 5.773 3.826 28.075", "Si 0.000 -0.030 29.443", "Si 3.834 5.741 30.808", "Si 5.769 1.881 32.226", "Si 5.778 3.867 33.530", "Si 0.022 -0.023 34.890", "Si 7.398 1.890 36.307", "Si 3.868 1.897 30.813", "Si 5.778 5.743 32.131", "Si 5.759 7.605 33.563", "Si 7.687 3.806 34.925", "Si 0.263 5.765 36.290", "Ru 5.713 1.521 38.044", "Ni 5.619 5.444 39.998", "Ni 7.073 3.005 39.992", "Ni 7.157 6.712 38.392", "Si 4.840 7.133 38.472", "Si 7.299 0.736 39.861", "Si 0.254 5.194 39.932", "Si 5.380 3.736 38.491", "Ni 5.693 1.516 41.634", "Ni 5.640 5.430 43.178", "Ni 7.083 2.995 43.197", "Ni 7.123 6.815 41.537", "Si 4.845 7.053 41.590", "Si 7.318 0.698 43.192", "Si 0.202 5.187 43.195", "Si 5.447 3.798 41.580", "Si 5.736 5.453 37.043", "Si 7.672 1.889 30.812", "Si 1.917 5.721 32.194", "Si 1.914 -0.004 33.494", "Si 3.856 3.803 34.890", "Si 3.480 5.704 36.303", "Si 0.013 5.739 30.798", "Si 1.919 1.895 32.128", "Si 1.914 3.768 33.546", "Si 3.794 7.626 34.902", "Si 4.131 1.870 36.250", "Ni 1.841 5.334 38.035", "Ni 1.815 1.545 40.001", "Ni 3.199 6.837 39.968", "Ni 3.262 2.917 38.400", "Si 1.016 3.233 38.476", "Si 3.392 4.596 39.890", "Si 4.114 1.367 39.946", "Si 1.580 7.521 38.462", "Ni 1.845 5.356 41.608", "Ni 1.789 1.569 43.184", "Ni 3.226 6.842 43.214", "Ni 3.275 2.964 41.556", "Si 1.008 3.191 41.584", "Si 3.466 4.557 43.199", "Si 4.045 1.332 43.200", "Si 1.597 7.629 41.584", "Si 1.936 1.560 37.030", "Ni 1.833 5.373 44.801", "Ni 1.795 1.562 46.453", "Ni 3.221 6.841 46.426", "Ni 3.267 2.948 44.829", "Si 1.001 3.182 44.818", "Si 3.460 4.572 46.431", "Si 4.075 1.323 46.419", "Si 1.601 7.652 44.823", "Ni 1.840 5.356 48.048", "Ni 1.794 1.556 49.631", "Ni 3.224 6.836 49.642", "Ni 3.276 2.944 48.042", "Si 0.993 3.186 48.038", "Si 3.462 4.562 49.677", "Si 4.066 1.319 49.678", "Si 1.599 7.626 48.041", "Ni 1.846 5.352 51.273", "Ni 1.801 1.547 52.890", "Ni 3.231 6.826 52.890", "Ni 3.276 2.932 51.273", "Si 1.002 3.167 51.273", "Si 3.466 4.553 52.890", "Si 4.075 1.312 52.890", "Si 1.611 7.626 51.273", "Ni 5.686 1.521 44.782", "Ni 5.646 5.406 46.454", "Ni 7.068 2.993 46.419", "Ni 7.119 6.794 44.831", "Si 4.854 7.026 44.825", "Si 7.309 0.725 46.428", "Si 0.223 5.172 46.429", "Si 5.454 3.804 44.810", "Ni 5.691 1.506 48.045", "Ni 5.644 5.406 49.633", "Ni 7.074 2.983 49.647", "Ni 7.123 6.796 48.043", "Si 4.845 7.036 48.039", "Si 7.311 0.712 49.680", "Si 0.215 5.167 49.679", "Si 5.450 3.775 48.045", "Ni 5.695 1.502 51.273", "Ni 5.651 5.397 52.890", "Ni 7.080 2.977 52.890", "Ni 7.125 6.782 51.273", "Si 4.851 7.017 51.273", "Si 7.315 0.703 52.890", "Si 0.225 5.162 52.890", "Si 5.460 3.776 51.273"]}, "run_times": ["r²SCAN relaxation in our DFT code, 16 runs (178 to 356 atoms): 205 to 554 s each on 16 vCPUs (AMD EPYC, Intel Xeon).", "search of the dopant's sites with the learned potential PET-MAD (178 atoms): 699 s on 16 vCPUs (Intel Xeon).", "r²SCAN single point in our DFT code, 16 runs (2 to 178 atoms): 3 to 723 s each on 16 vCPUs (AMD EPYC).", "HSE06 single point in our DFT code, 3 runs (178 atoms): 584 to 808 s each on 60 vCPUs (Intel Xeon).", "HSE06 single point in our DFT code, 3 runs (178 atoms): 417 to 503 s each on 32 vCPUs (AMD EPYC).", "r²SCAN relaxation in our DFT code, 4 runs (356 atoms): 261 to 381 s each on 32 vCPUs (AMD EPYC, Intel Xeon).", "r²SCAN single point in our DFT code, 3 runs (356 atoms): 265 to 400 s each on 32 vCPUs (AMD EPYC).", "r²SCAN band edges of a bulk crystal in our DFT code, 2 runs (2 atoms): 5 s each on 16 vCPUs (AMD EPYC).", "HSE06 band edges of a bulk crystal in our DFT code (2 atoms): 7 s on 16 vCPUs (AMD EPYC)."]}